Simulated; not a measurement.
{"formula": "Cu2CdSnSe2S2", "space_group": "Fmm2", "property": "surface energy and band edges", "of": {"face": "(1 0 1)", "terminations": ["2 S, with 2 Se at 0.20 Å beneath it as cut", "2 Cu, with CdSn at 0.12 Å beneath it as cut"]}, "method": {"name": "r²SCAN on a slab", "program": "dft"}, "notes": ["The cut breaks 3.6 Cu–S (2.30 Å), 1.8 Cd–Se (2.64 Å) and 1.8 Sn–Se (2.56 Å) bonds per nm², for the two new faces together.", "The slab's two sides differ, so its energy and stress are their means, and any pair of numbers is in the order of the terminations.", "The slab is bare and stoichiometric. A learned potential (PET-OMat) chose its cut.", "The values leave out spin–orbit coupling.", "The remaining notes are on the crystal's structure and ground state.", "r²SCAN puts Cu's and Ag's filled d levels too high, so such a compound's gap is typically 0.6 to 1.1 eV too narrow, and can close."], "caution": "Some of these results are doubtful; see the notes after them.", "structure": {"cell": {"a": 8.08, "b": 8.071, "c": 11.194}, "sites": [["Cu", "8b", 0.25, 0.25, 0], ["Cd", "4a", 0, 0, 0.2282], ["Sn", "4a", 0, 0, 0.7345], ["Se", "8d", 0.2464, 0, 0.8776], ["S", "8c", 0, 0.2393, 0.5976]], "relaxed_in": "r²SCAN", "starting_structure": "a calculated one from the Open Quantum Materials Database", "slab": {"atoms": 48, "thickness_A": 19.7, "surface_cell": {"a": 6.9, "b": 8.07, "gamma": 90.0}}}, "values": {"mean_surface_energy_J_per_m2": null, "ionisation_energy_eV": null, "electron_affinity_eV": null}, "ground_state": {"method": "r²SCAN", "program": "dft", "energy_above_hull_meV_per_atom": 20, "magnetic_order": "none"}, "notes_on_the_results": {"notes": ["As cut, the slab seems to have an electric field inside, from a polar cut or from charge that passes between its sides, and it wasn't relaxed. Another termination of this face needn't have one. Such a field tilts a slab's levels, and makes its energy depend on its thickness. So its figures are unreliable, and none is given as a value."], "on_the_method": {"known_error": "None applies, since it gives no value."}}, "run_times": {"this_property": ["The learned potential PET-OMat, first guess at the structure, which DFT may not use (8 atoms): 6 s on 4 vCPUs (Intel Xeon).", "The learned potential PET-OMat, screening and relaxations of candidate slabs, 4 runs (at most 128 atoms): from 45 s (1 face) to 4.3 min (13 faces) on 16 vCPUs, summing to 7.2 min.", "r²SCAN single point, 16 runs: from 26 s (32 atoms, 25 k-points, cell with vacuum) to 1.9 min (48 atoms, 56 k-points, cell with vacuum) on 16 vCPUs (AMD EPYC), summing to 16 min.", "r²SCAN single point, 6 runs: from 15 s (8 atoms, 225 k-points) to 34 s (24 atoms, 9 k-points, cell with vacuum) on 4 vCPUs (AMD EPYC), summing to 2.4 min.", "r²SCAN relaxation in a fixed cell, 6 runs (cell with vacuum): from 24 s (24 atoms, 16 k-points, 5 steps) to 1.8 min (40 atoms, 36 k-points, 6 steps) on 16 vCPUs (AMD EPYC), summing to 5.6 min.", "HSE06 single point with band energies, 2 runs (8 atoms, 75 k-points): 18 s (bands at 2 k-points) and 26 s (bands at 4 k-points) on 16 vCPUs (AMD EPYC).", "HSE06 single point, 3 runs: from 18 s (8 atoms, 75 k-points) to 86 s (24 atoms, 9 k-points, cell with vacuum) on 16 vCPUs (AMD EPYC), summing to 3.1 min.", "r²SCAN single point with band energies, 2 runs (8 atoms, bands at 1 k-point): 9 s (75 k-points) and 11 s (5×5×5 k-mesh) on 4 vCPUs (AMD EPYC).", "Together these used 8.9 vCPU-hours.", "These runs were for 4 cuts of its faces together."]}}